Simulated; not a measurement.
{"formula": "Ti10GaSb6", "space_group": "P-31m", "property": "Mössbauer parameters", "of": {"nucleus": "121Sb"}, "method": {"name": "r²SCAN", "program": "dft", "known_error": "In our tests its isomer shifts missed 16 measured ones by 0.5 mm/s on average, and its quadrupole couplings missed 83 measured ones of various elements, three of them Sb's, by 10% in the median."}, "notes": ["The parameters are for atoms at rest. Velocities are for the γ ray of 37.13 keV. The coupling is eQVzz, for the ground level's tabulated quadrupole moment Q of −543 mb (Stone, IAEA, INDC(NDS)-0833, 2021).", "The isomer shift is against InSb, from the density at the nucleus by a straight line that is fitted to the measured shifts of 16 sites. In our tests that line put InSb itself at +0.47 mm/s, and not at zero. How well it ranks similar crystals hasn't been tested.", "Spin–orbit coupling is left out, which can move the gradients at and beside Sb. In our tests it moved some heavy elements' by next to nothing, and Bi's in Bi₂Se₃ by over half."], "values": {"sites": {"Sb": {"isomer_shift_mm_per_s": 2.01, "quadrupole_coupling_mm_per_s": -4.09, "Vzz_1e21_V_per_m2": 9.34, "asymmetry": 0.75, "Vzz_axis": "towards a neighbouring Ti"}}}, "structure": {"cell": {"a": 8.091, "c": 5.5}, "sites": [["Ti", "2c", "1/3", "2/3", 0], ["Ti", "2d", "1/3", "2/3", 0.5], ["Ti", "6k", 0.2615, 0, 0.2634], ["Ga", "1a", 0, 0, 0], ["Sb", "6k", 0.3855, 0, 0.7521]], "relaxed_in": "r²SCAN", "starting_structure": "a calculated one from the Alexandria database"}, "ground_state": {"method": "r²SCAN", "program": "dft", "energy_above_hull_meV_per_atom": 6, "magnetic_order": "none"}, "notes_on_the_results": {"notes": ["By Löwdin's projections, Sb's valence shell holds 1.52 s and 3.78 p electrons, of which the p orbital along the axis of Vzz holds 1.21 electrons, and the two across it 1.29 each on average. These counts move charge from anions to cations, so they compare only between sites with like neighbours, and to about 0.03 electron. In our tests an imbalance of under 0.2 electron followed the gradient poorly. In a few test crystals an s electron was worth about −19 mm/s of shift, and a p electron +1."]}, "run_times": {"this_property": ["r²SCAN single point with electric field gradients, 2 runs (17 atoms): 12 s (324 k-points) and 24 s (768 k-points) on 16 vCPUs (AMD EPYC).", "r²SCAN single point (17 atoms, 324 k-points): 18 s on 16 vCPUs (AMD EPYC).", "Together these used 14 vCPU-minutes."]}}